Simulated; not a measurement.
{"formula": "Sb2Se3", "space_group": "Pnma", "property": "Bader charges", "method": {"name": "r²SCAN+rVV10, with Bader's analysis of the density", "program": "our DFT code", "known_error": "In our tests on over 100 crystals, our DFT code's and VASP's mean charges of an element differed by 0.01 e in the median, and by about 0.3 e at most, in perchlorates, where our DFT code's match a calculation with all the electrons."}, "notes": ["A Bader charge is not an oxidation state: in a salt it's usually smaller, and in an alloy it also counts how the atoms share the space.", "Our own script averages the atoms' charges, and gives any maximum of the density on a bond between two like atoms of a non-metal or metalloid to those atoms.", "The values leave out spin–orbit coupling.", "The remaining notes are on the crystal's structure and ground state.", "A crystal with this formula and space group has been made, but this one began from another, predicted structure, and needn't have the same arrangement of atoms."], "caution": "The crystal's structure or ground state is in some doubt; see the notes after the results.", "structure": {"cell": {"a": 12.352, "b": 3.83, "c": 12.606}, "sites": [["Sb", "4c", 0.0253, 0.25, 0.2429], ["Sb", "4c", 0.2585, 0.25, 0.0665], ["Se", "4c", 0.3853, 0.25, 0.5311], ["Se", "4c", 0.2333, 0.25, 0.2709], ["Se", "4c", 0.5165, 0.25, 0.8826]], "relaxed_in": "r²SCAN+rVV10", "starting_structure": "a calculated one from the Alexandria database"}, "values": {"mean_charges_e": {"Sb": 0.94, "Se": -0.63}, "mean_basin_volumes_Å3": {"Sb": 26.4, "Se": 32.1}}, "ground_state": {"method": "r²SCAN+rVV10", "program": "our DFT code", "energy_above_hull_meV_per_atom": 68, "magnetic_order": "none"}, "notes_on_the_results": {"notes": ["The remaining notes are on the crystal's structure and ground state.", "The crystal's relaxation moved far from the starting structure.", "The crystal lies 68 meV per atom above another structure of this formula, a measured one (COD 1537807) in space group Pnma too but with its atoms arranged differently.", "In r²SCAN+rVV10, a gap as narrow as this crystal's is often half the real one, or less."]}, "run_times": {"this_property": ["Our DFT code, r²SCAN+rVV10 single point with Bader charges (20 atoms, 90 k-points): 27 s on 16 vCPUs (AMD EPYC)."]}}